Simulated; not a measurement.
{"formula": "Sc3GaN", "space_group": "Pm-3m", "property": "optical response and colour of a metal", "method": {"name": "r²SCAN", "program": "dft", "known_error": "In our tests on 21 metals, its reflectance near 633 nm missed the measured one by 4 percentage points in the median, but by 19 to 28 in copper, TiN and AuAl₂, and in an earlier test by 38 in VN."}, "notes": ["The spectrum is that of independent particles, without local fields or spin–orbit coupling. The free electrons' damping isn't calculated, but taken as 0.1 eV. The transitions between bands are smeared by 0.1 eV, and their lifetimes, which would smooth peaks and dips, are left out.", "A reflectance is a flat surface's at normal incidence, and the colour is that of its mirror reflection in daylight. They and ε are means over polarisations. The film is free-standing and has that mean ε, and the sunlight is AM1.5G. The sphere is far smaller than the wavelength, and a value for a range is a mean over photon energy. The dip is the lowest clear local minimum from 390 to 750 nm, and its place is only rough.", "The lowest plasmon is taken as the first energy at which ε₁ rises through zero with an ε₂ under 2, or under 5 if that zero is sharp. The strongest peak of energy loss can lie far higher."], "values": {"unscreened_plasma_energy_of_free_electrons_eV": 3.1, "lowest_plasmon_eV": 0.69, "interband_onset_eV": 1.1, "width_of_clear_window_above_plasmon_eV": 0.41, "reflectance_percent": {"450 nm": 56, "550 nm": 45, "633 nm": 57, "650 nm": 57}, "permittivity_at_633_nm": {"ε1": 2.4, "ε2": 26}, "dip_in_reflectance": {"wavelength_nm": 540, "reflectance_percent": 45}, "interband_ε2": {"0.5 eV": 0.0, "0.75 eV": 0.0, "1 eV": 0.06, "1.25 eV": 7.2, "1.5 eV": 17, "2 eV": 23, "3 eV": 13, "5 eV": 10}, "colour_CIELAB": {"L*": 75, "a*": 8, "b*": -6, "C*": 10}, "sunlight_absorbed_by_an_opaque_piece_percent": 52, "daylight_through_a_10_nm_film_percent": 24, "absorption_of_a_small_sphere_in_water_um2_per_um3": {"400 to 700 nm": 13, "700 to 1350 nm": 1.9}, "mean_interband_ε2_from_800_to_2500_nm": 4.5}, "structure": {"cell": {"a": 4.369}, "sites": [["Sc", "3c", 0, 0.5, 0.5], ["Ga", "1a", 0, 0, 0], ["N", "1b", 0.5, 0.5, 0.5]], "relaxed_in": "r²SCAN", "starting_structure": "a calculated one, made by putting other elements into a structure from the Materials Project or the Crystallography Open Database and relaxing it with the learned potential PET-OMat"}, "ground_state": {"method": "r²SCAN", "program": "dft", "energy_above_hull_meV_per_atom": 0, "magnetic_order": "none"}, "notes_on_the_results": {"notes": ["With the transitions between bands, the lowest plasmon lies at 0.69 eV, where the mean ε₁ rises through zero and ε₂, with the free electrons' part, is 2.9. With such a loss a zero counts only if its width is under a fifth of its energy, and this one's width is 0.09 eV, which depends on the assumed damping.", "Up to 8 eV, the mean ε₂ of the transitions between bands has local peaks of 32 at 1.8 eV, 23 at 2.6 eV, 11 at 4.2 eV and 10 at 5.0 eV. It first reaches 1 at 1.10 eV. It stays under 1 from the plasmon up to 1.10 eV, which is a clear window of 0.41 eV.", "Between 0.5 and 5 eV, a small sphere of it in water absorbs with its most prominent peak at 3.60 eV, where its cross-section for each volume is 52 μm² per μm³ and ε is −1.2 + 6.6i. The sphere's plasmon needs ε₁ near −3.5 and a small ε₂."]}, "run_times": {"this_property": ["r²SCAN single point with independent-particle optics (5 atoms, 686 k-points, 41 empty bands): 2.8 min on 4 vCPUs (Intel Xeon)."]}}